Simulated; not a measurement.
{"formula": "NdMnSbO", "space_group": "P4/nmm", "property": "band gap", "method": {"name": "HSE06, without phonons or spin–orbit coupling, but for the values that name the coupling", "program": "our DFT code", "known_error": "In our tests on eight chalcogenides of divalent manganese, HSE06 missed the measured gap by 0.3 eV on average, and was about 1 eV too narrow in the one oxide."}, "notes": ["Real 4f levels can lie within the gap, and absorb light below it.", "That is with the moments along c, and is only an estimate, since a magnet's band edges may be other states in the two methods.", "The remaining notes are on the crystal's structure and ground state.", "Nd is calculated as trivalent, with its 4f electrons held in the core, so their moment and levels are left out. Its PAW file is pslibrary's, regenerated with an added f projector that was set by agreement with VASP.", "The ground state's values with spin–orbit coupling are our DFT code's without it, plus the changes that VASP finds in r²SCAN, since our DFT code can't add it with our PAW files that hold 4f electrons in the core.", "r²SCAN can choose the wrong magnetic order, or give one to a crystal that really has none."], "structure": {"origin_choice": 2, "cell": {"a": 4.184, "c": 9.563}, "sites": [["Nd", "2c", 0.25, 0.25, 0.3837], ["Mn", "2a", 0.75, 0.25, 0], ["Sb", "2c", 0.25, 0.25, 0.8185], ["O", "2b", 0.75, 0.25, 0.5]], "relaxed_in": "r²SCAN", "starting_structure": "a calculated one from the Materials Project"}, "values": {"band_gap_eV": 1.09, "gap_type": "indirect", "valence_top_at": "Γ", "conduction_bottom_at": "M", "least_direct_gap_eV": 1.46, "least_direct_gap_at": "Γ", "band_gap_with_spin_orbit_eV": 1.0}, "ground_state": {"method": "r²SCAN", "program": "our DFT code", "energy_above_hull_meV_per_atom": 0, "band_gap_eV": 0.61, "band_gap_with_spin_orbit_eV": 0.52, "magnetic_order_without_4f_moments": "antiferromagnetic"}, "notes_on_the_results": {"notes": ["The gap with spin–orbit coupling is HSE06's, less the 0.09 eV that the coupling takes from the gap in VASP's r²SCAN on this structure."]}, "run_times": {"this_property": ["Our DFT code, HSE06 single point with band energies (8 atoms, 75 k-points, bands at 7 k-points, spin-polarised): 3.7 min on 16 vCPUs (AMD EPYC).", "Our DFT code, PBEsol+U single point (8 atoms, 16 k-points, spin-polarised): 8 s on 4 vCPUs (AMD EPYC).", "Our DFT code, HSE06 single point (8 atoms, 75 k-points, spin-polarised): 70 s on 16 vCPUs (AMD EPYC).", "Together these used 79 vCPU-minutes."]}}